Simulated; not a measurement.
{"formula": "Mg2C3", "space_group": "Pnnm", "property": "Bader charges", "method": {"name": "r²SCAN, with Bader's analysis of the density", "program": "our DFT code", "known_error": "In our tests on over 100 crystals, our DFT code's and VASP's mean charges of an element differed by 0.01 e in the median, and by about 0.3 e at most, in perchlorates, where our DFT code's match a calculation with all the electrons."}, "notes": ["A Bader charge is not an oxidation state: in a salt it's usually smaller, and in an alloy it also counts how the atoms share the space.", "Our own script averages the atoms' charges, and gives any maximum of the density on a bond between two like atoms of a non-metal or metalloid to those atoms.", "The remaining notes are on the crystal's structure and ground state.", "The gap in r²SCAN is typically 20 to 30% too narrow, by our tests."], "values": {"mean_charges_e": {"Mg": 1.68, "C": -1.12}, "mean_basin_volumes_Å3": {"Mg": 5.6, "C": 17.1}}, "structure": {"cell": {"a": 5.263, "b": 6.401, "c": 3.718}, "sites": [["Mg", "4g", 0.3917, 0.209, 0], ["C", "2a", 0, 0, 0], ["C", "4g", 0.207, 0.8827, 0]], "relaxed_in": "r²SCAN", "starting_structure": "a calculated one from the Materials Project"}, "ground_state": {"method": "r²SCAN", "program": "our DFT code", "energy_above_hull_meV_per_atom": 59, "magnetic_order": "none"}, "run_times": {"this_property": ["Our DFT code, r²SCAN single point with Bader charges (10 atoms, 280 k-points): 24 s on 4 vCPUs (Intel Xeon)."]}}